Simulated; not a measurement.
{"layers_of": "N(CH3)2", "formula": "C2H6N", "series": "Only the coverage changes.", "face": "ScSi(010)", "about": "Part of a network of reactions for the thermal atomic layer deposition of ScSi on itself. The slab was cut from the crystal at rev-vdW-DF2's lattice (a = 3.975, b = 9.870, c = 3.658 Å), and is 7.6 Å thick, with its lowest 50% of atoms held and Sc and Si outermost. In rev-vdW-DF2 it had the lowest surface energy of 26 endings of 9 low-index faces that aren't polar, each in its smallest cell, at chemical potentials midway between those of the film's equilibria with its two neighbouring solids. In rev-vdW-DF2's tests of this slab with Cl, CO and an adatom, a finer k-mesh than the energies' moved an energy of adsorption by up to 0.01 eV (0.6%), a wider cell (where the site was the same) by 0.007 eV (0.3%), and more held layers by 0.02 eV (1.1%), where the percentages are of those energies' mean size. Its low work function can bring the program's warning of density in the vacuum, but 7.5 Å more vacuum moved the energies of HN(CH₃)₂, CH₃ and Br by at most 0.001 eV (0.1% of their binding).", "method": "Plane-wave PAW DFT in our DFT code. rev-vdW-DF2 made the structures and vibrations, from starts that learned potentials proposed, and r²SCAN+rVV10, optB88-vdW and RPBE are single points on those structures. optB88-vdW is close kin to rev-vdW-DF2, so their agreement shows little. RPBE has no dispersion, so it binds large fragments too weakly, to the slab and to each other. A star marks what is adsorbed. Energies are electronic, with no zero-point energy unless they say so. PET-MAD ran with D3 dispersion. The slab is Sc32Si32, with its lowest 32 atoms held, in a cell of 1.16 nm² by 25 Å, with a dipole correction. Its k-mesh is 2×2 shifted for structures and 3×3 for energies, which are extrapolated from a Gaussian smearing of 0.2 eV. Each energy had a search for lower electronic states. rev-vdW-DF2's also tested for a magnet, and the other methods have spin only where it found one. Each layer is the lowest that was found with every copy whole and touching the slab, and with no atom of the slab over about 1.8 Å from its site. It has to repeat with the cell, so an order that doesn't fit is missed. Copies may not come within bonding distance, of about 1.25 single bonds, except by metal, Si or B atoms, or as bare P. Nothing here tests a layer against breaking up, or against a compound of the film.", "known_errors": ["Against 9 binding energies of H, O and small molecules on Ru, Rh and Ir, derived from measurements, the mean absolute error was 0.33 eV (29% of the mean size) in rev-vdW-DF2, 0.49 (43%) in r²SCAN+rVV10, 0.33 (29%) in optB88-vdW and 0.29 (25%) in RPBE. In rev-vdW-DF2, all of them were too strong. RPBE's error is mostly that of NH₃ and two alkanes, which it binds too weakly or not at all. In rev-vdW-DF2, 7 differences between them of over 0.2 eV (0.61 on average) were 25% off, and 100% had the right sign. So rev-vdW-DF2 missed our pass mark (0.2 eV and 25%, with differences under 50% off and 85% right in sign). Trends between faces are barely tested. No measured case had a halogen, a precursor or a large ligand, or was on Mo or a compound.", "Against the 7 densest layers seen in vacuum on Ru and Rh, the mean absolute error was 0.10 of a layer (17% of the mean size) in rev-vdW-DF2, 0.14 (23%) in r²SCAN+rVV10, 0.10 (17%) in optB88-vdW and 0.08 (14%) in RPBE. Ours end where one more molecule binds by under 30 kT, partly at assumed temperatures, and Cl's and Br's were 56% and 31% too dense in rev-vdW-DF2, though slow sticking may limit the measured ones. Against 2 measured falls of binding with coverage on Ru, the mean absolute error was 0.18 eV (41% of the mean size) in rev-vdW-DF2, 0.15 (34%) in r²SCAN+rVV10, 0.18 (40%) in optB88-vdW and 0.07 (16%) in RPBE. So rev-vdW-DF2 met our pass mark (20% in the layers, and 0.2 eV and 50% in the falls). No measured case was of a large ligand, or on Mo or a compound.", "For 42 random fragments and faces, a search twice as long from another seed differed by 0.010 eV a copy on average over 216 counts (4% of their mean change with coverage), and 0.24 at worst, where no atom of the slab had moved by over 0.8 Å. Where one had, it was 0.037 eV a copy on average over 69 counts (11% of their mean change with coverage), and 0.23 at worst.", "In 54 random cases with no spin in the narrower cells, VASP's r²SCAN+rVV10 gave the changes in a copy's mean energy with coverage within 0.011 eV of this program's on average (2.4% of their mean size), and 0.05 eV at worst."], "search": "At each count the learned potential PET-MAD began 64 to 96 relaxations, of ordered and random arrangements and of changes to the lowest. Another learned potential also ranked the lowest, with short anneals. DFT relaxed up to 5 of each count, and a lower one may exist.", "reaction": "2 CH4(g) + NH3(g) → N(CH3)2* + 2.5 H2(g)", "how_to_read": "A further copy's energy is the mean for those added since the row before. Structures have z from the clean slab's highest atom, and leave out H. Distances between copies leave out H.", "clean_face_in_rev-vdW-DF2": {"sides_Å": [[10.8, 0.0], [-0.9, 10.77]], "repeats_of_its_smallest_cell": 8, "work_function_eV": 2.93, "highest_atoms_Å": "Si 6.81 7.40 -2.08; Si 1.41 7.40 -2.08; Si 4.34 4.71 -2.08; Si 7.26 2.02 -2.08; Si 9.74 4.71 -2.08; Si 1.86 2.02 -2.08; Si 3.89 10.10 -2.08; Si 9.29 10.10 -2.08; Si 5.58 6.06 -0.42; Si 0.17 6.06 -0.42; Si 3.10 3.37 -0.42; Si 6.02 0.67 -0.42; Si 8.50 3.37 -0.42; Si 0.62 0.67 -0.42; Si 2.65 8.75 -0.42; Si 8.05 8.75 -0.42; Sc 8.28 6.06 0.00; Sc 2.87 6.06 0.00; Sc 5.80 3.37 0.00; Sc 8.72 0.67 0.00; Sc 0.40 3.37 0.00; Sc 3.32 0.67 0.00; Sc 5.35 8.75 0.00; Sc -0.05 8.75 0.00"}, "layers": [{"copies": 1, "per_nm²": 0.9, "each_further_copy_eV": {"rev-vdW-DF2": 0.72, "r²SCAN+rVV10": 0.93, "optB88-vdW": 0.58, "RPBE": 1.65, "range": "1.07 eV, 110% of their mean size (0.35 eV without RPBE)", "signs": "agree"}, "in_rev-vdW-DF2": {"copies_by_their_bonds": {"N to 2 Sc": 1}, "bonds_to_the_slab_Å": {"N–Sc": "2.33"}, "mean_bader_charge_e": -0.77, "work_function_eV": 3.01, "largest_move_of_a_slab_atom_Å": 0.31, "structure_Å": "C 5.72 10.88 2.80; N 6.59 10.09 1.90; C 7.45 9.31 2.80"}}, {"copies": 2, "per_nm²": 1.7, "each_further_copy_eV": {"rev-vdW-DF2": 0.71, "r²SCAN+rVV10": 0.93, "optB88-vdW": 0.55, "RPBE": 1.73, "range": "1.18 eV, 120% of their mean size (0.38 eV without RPBE)", "signs": "agree"}, "mean_of_all_copies_eV": {"rev-vdW-DF2": 0.72, "r²SCAN+rVV10": 0.93, "optB88-vdW": 0.56, "RPBE": 1.69}, "in_rev-vdW-DF2": {"copies_by_their_bonds": {"N to 2 Sc": 2}, "bonds_to_the_slab_Å": {"N–Sc": "2.33"}, "to_the_nearest_other_copy_Å": "3.98", "mean_bader_charge_e": -0.76, "work_function_eV": 3.07, "largest_move_of_a_slab_atom_Å": 0.32, "structure_Å": "C 10.39 6.62 2.80; N 9.52 7.40 1.91; C 8.65 8.18 2.80; C 3.24 8.18 2.80; N 4.11 7.40 1.91; C 4.98 6.62 2.81"}}, {"copies": 3, "per_nm²": 2.6, "each_further_copy_eV": {"rev-vdW-DF2": 0.72, "r²SCAN+rVV10": 0.94, "optB88-vdW": 0.55, "RPBE": 1.74, "range": "1.19 eV, 121% of their mean size (0.39 eV without RPBE)", "signs": "agree"}, "mean_of_all_copies_eV": {"rev-vdW-DF2": 0.72, "r²SCAN+rVV10": 0.93, "optB88-vdW": 0.56, "RPBE": 1.71}, "in_rev-vdW-DF2": {"copies_by_their_bonds": {"N to 2 Sc": 3}, "bonds_to_the_slab_Å": {"N–Sc": "2.33"}, "to_the_nearest_other_copy_Å": "4.00 to 4.01", "mean_bader_charge_e": -0.75, "work_function_eV": 3.11, "largest_move_of_a_slab_atom_Å": 0.32, "structure_Å": "C 10.37 6.61 2.81; N 9.51 7.40 1.91; C 8.65 8.19 2.81; C 3.24 8.19 2.81; N 4.11 7.40 1.92; C 4.98 6.62 2.81; C 10.82 1.23 2.81; N 9.96 2.02 1.92; C 9.10 2.81 2.81"}}, {"copies": 4, "per_nm²": 3.4, "each_further_copy_eV": {"rev-vdW-DF2": 0.68, "r²SCAN+rVV10": 0.91, "optB88-vdW": 0.5, "RPBE": 1.79, "range": "1.29 eV, 133% of their mean size (0.41 eV without RPBE)", "signs": "agree"}, "mean_of_all_copies_eV": {"rev-vdW-DF2": 0.71, "r²SCAN+rVV10": 0.93, "optB88-vdW": 0.54, "RPBE": 1.73}, "in_rev-vdW-DF2": {"copies_by_their_bonds": {"N to 2 Sc": 4}, "bonds_to_the_slab_Å": {"N–Sc": "2.33"}, "to_the_nearest_other_copy_Å": "4.01", "mean_bader_charge_e": -0.75, "work_function_eV": 3.12, "largest_move_of_a_slab_atom_Å": 0.32, "structure_Å": "C 10.37 6.61 2.82; N 9.51 7.40 1.92; C 8.66 8.20 2.82; C 3.25 8.19 2.82; N 4.11 7.40 1.92; C 4.98 6.62 2.82; C 10.83 1.23 2.82; N 9.96 2.02 1.92; C 9.10 2.80 2.82; C 3.70 2.82 2.82; N 4.56 2.02 1.92; C 5.41 1.22 2.82"}}, {"copies": 5, "per_nm²": 4.3, "each_further_copy_eV": {"rev-vdW-DF2": 1.0, "r²SCAN+rVV10": 1.07, "optB88-vdW": 0.83, "RPBE": 2.71, "range": "1.88 eV, 134% of their mean size (0.24 eV without RPBE)", "signs": "agree"}, "mean_of_all_copies_eV": {"rev-vdW-DF2": 0.77, "r²SCAN+rVV10": 0.96, "optB88-vdW": 0.6, "RPBE": 1.92}, "in_rev-vdW-DF2": {"copies_by_their_bonds": {"N to 1 Sc": 2, "N to 2 Sc": 1, "C to 1 Sc (×2); N to 2 Sc": 1, "C to 1 Sc; N to 1 Sc": 1}, "bonds_to_the_slab_Å": {"C–Sc": "2.52 to 2.75", "N–Sc": "2.04 to 2.47"}, "to_the_nearest_other_copy_Å": "3.41 to 3.55", "mean_bader_charge_e": -0.66, "work_function_eV": 3.31, "largest_move_of_a_slab_atom_Å": 0.34, "structure_Å": "C 3.38 8.29 2.85; N 4.12 7.41 1.93; C 4.90 6.52 2.81; C 10.80 7.24 2.61; N 9.60 7.58 1.85; C 8.43 7.10 2.52; C 9.64 0.09 3.16; N 8.50 0.16 2.26; C 7.35 -0.46 2.86; C 6.16 3.05 3.16; N 5.23 2.70 2.10; C 4.24 1.73 2.46; C 1.87 4.10 3.08; N 0.71 3.67 2.34; C -0.42 3.46 3.24"}}, {"copies": 6, "per_nm²": 5.2, "each_further_copy_eV": {"rev-vdW-DF2": 1.1, "r²SCAN+rVV10": 1.21, "optB88-vdW": 0.9, "RPBE": 2.71, "range": "1.81 eV, 122% of their mean size (0.31 eV without RPBE)", "signs": "agree"}, "mean_of_all_copies_eV": {"rev-vdW-DF2": 0.82, "r²SCAN+rVV10": 1.0, "optB88-vdW": 0.65, "RPBE": 2.05}, "in_rev-vdW-DF2": {"copies_by_their_bonds": {"C to 1 Sc; N to 1 Sc": 4, "N to 1 Sc": 2}, "bonds_to_the_slab_Å": {"C–Sc": "2.81", "N–Sc": "2.04"}, "to_the_nearest_other_copy_Å": "3.24 to 3.35", "mean_bader_charge_e": -0.6, "work_function_eV": 3.65, "largest_move_of_a_slab_atom_Å": 0.3, "structure_Å": "C 3.90 7.31 2.47; N 4.74 8.42 2.14; C 5.00 9.31 3.26; C 1.85 4.81 2.47; N 1.01 3.70 2.14; C 0.75 2.81 3.26; C 1.40 10.19 2.47; N 0.56 9.08 2.14; C 0.30 8.19 3.26; C 4.35 1.92 2.47; N 5.19 3.04 2.14; C 5.44 3.93 3.26; C 9.38 -0.31 3.18; N 8.72 0.67 2.34; C 8.06 1.66 3.18; C 8.94 5.08 3.18; N 8.28 6.06 2.34; C 7.62 7.04 3.18"}}, {"copies": 7, "per_nm²": 6.0, "each_further_copy_eV": {"rev-vdW-DF2": 3.14, "r²SCAN+rVV10": 3.24, "optB88-vdW": 3.02, "RPBE": 5.57, "range": "2.55 eV, 68% of their mean size (0.22 eV without RPBE)", "signs": "agree"}, "mean_of_all_copies_eV": {"rev-vdW-DF2": 1.15, "r²SCAN+rVV10": 1.32, "optB88-vdW": 0.99, "RPBE": 2.56}, "in_rev-vdW-DF2": {"copies_by_their_bonds": {"C to 1 Sc; H to 1 Sc; N to 2 Sc": 2, "C to 1 Sc; H to 1 Sc; N to 1 Sc": 2, "N to 2 Sc": 1, "C to 1 Sc; N to 1 Sc": 1, "C to 1 Sc; H to 1 Sc (×2); N to 1 Sc": 1}, "bonds_to_the_slab_Å": {"C–Sc": "2.62 to 2.74", "H–Sc": "2.12 to 2.26", "N–Sc": "2.04 to 2.45"}, "to_the_nearest_other_copy_Å": "2.96 to 3.12", "mean_bader_charge_e": -0.65, "work_function_eV": 3.33, "largest_move_of_a_slab_atom_Å": 0.75, "structure_Å": "C 10.47 6.78 2.89; N 9.59 7.54 2.00; C 8.83 8.43 2.88; C 5.61 8.85 3.03; N 4.44 8.62 2.24; C 3.28 8.67 3.11; C 5.71 1.22 2.84; N 5.03 2.15 1.95; C 4.55 3.31 2.68; C 7.84 3.89 2.92; N 7.23 4.77 1.93; C 6.68 5.94 2.60; C 1.58 -0.65 2.41; N 2.48 0.48 2.47; C 2.45 0.99 3.83; C 10.30 2.09 2.31; N 9.29 1.06 2.25; C 8.95 0.66 3.60; C 2.89 5.72 3.54; N 2.41 5.37 2.22; C 1.47 4.30 2.30"}}, {"copies": 8, "per_nm²": 6.9, "mean_of_all_copies_eV": {"rev-vdW-DF2": 1.62, "r²SCAN+rVV10": 1.79, "optB88-vdW": 1.47, "RPBE": 3.12}, "in_rev-vdW-DF2": {"copies_by_their_bonds": {"C to 1 Sc; H to 1 Sc; N to 1 Sc": 2, "C to 1 Sc; H to 1 Sc (×2); N to 1 Sc": 1, "C to 2 Sc; H to 1 Sc; H to 2 Sc; N to 1 Sc": 1, "N to 2 Sc": 1, "N to 1 Sc": 1, "C to 1 Sc; H to 1 Sc; N to 2 Sc": 1, "C to 1 Sc (×2); H to 1 Sc (×2); N to 2 Sc": 1}, "bonds_to_the_slab_Å": {"C–Sc": "2.50 to 2.80", "H–Sc": "2.05 to 2.27", "N–Sc": "2.10 to 2.36"}, "to_the_nearest_other_copy_Å": "2.75 to 2.97", "mean_bader_charge_e": -0.64, "work_function_eV": 3.34, "largest_move_of_a_slab_atom_Å": 1.26, "structure_Å": "C 4.22 9.29 3.57; N 4.06 8.66 2.28; C 3.34 7.44 2.35; C 0.86 8.98 3.78; N 0.75 9.42 2.39; C 1.62 10.54 2.22; C 8.79 6.02 3.91; N 8.94 6.23 2.48; C 9.68 7.41 2.24; C 3.00 4.30 2.75; N 1.86 4.72 1.95; C 0.89 5.18 2.93; C 7.68 0.76 3.98; N 8.74 0.29 3.12; C 9.68 -0.39 3.97; C 5.87 3.37 3.60; N 5.63 2.79 2.29; C 4.67 1.73 2.36; C -1.64 3.11 2.72; N -0.49 2.52 2.06; C 0.53 1.99 2.96; C 6.18 6.09 2.40; N 6.51 7.27 1.64; C 6.85 8.43 2.44"}}], "denser_layers": "With 9 copies PET-MAD's relaxations left no such layer: one of the slab's atoms left its site (19 starts); two copies came within bonding distance (11 starts); a copy rose out of contact with the slab (2 starts). DFT didn't try that count. Beyond 7 in the cell further copies bind over 3.5 eV more weakly than a lone one in rev-vdW-DF2, so those rows are forced packings. A real layer may saturate well before that, or take up more by rebuilding the face further.", "whether_the_methods_agree_on_further_copies": {"margin_eV": 0.05, "on_each_member's_sign": {"agree": 7, "disagree": 0}, "on_each_pair's_order": {"agree": 14, "disagree": 3, "too_close_to_tell": 4}}, "doubts": ["Some of these results are doubtful; see the notes after them."], "notes_on_the_results": {"doubts": ["With 8 in the cell, atoms of the slab move by up to 1.3 Å, which the listed structures don't show. So those energies include a lifting of atoms or a rebuilding of the face, which wasn't searched for itself. They can lie several eV a cell above the lowest, so no further copy's energy is listed between such a row and the next."]}, "run_times": ["a search for a fragment's layers with the learned potential PET-MAD (154 atoms): 4,840 s on 16 vCPUs (Intel Xeon).", "anneals by molecular dynamics, and relaxations with a learned potential, and not DFT, 8 runs (73 to 136 atoms): 98 to 114 s each on one shared H100.", "relaxations with a learned potential, and not DFT, 8 runs (73 to 136 atoms): 2 s each on one shared H100.", "rev-vdW-DF2 relaxation of a slab in our DFT code, 35 runs (64 to 136 atoms): 47 to 649 s each on 16 vCPUs (AMD EPYC, Intel Xeon).", "rev-vdW-DF2 single point on a slab in our DFT code, with a search for lower electronic states, 10 runs (64 to 136 atoms): 26 to 426 s each on 16 vCPUs (AMD EPYC, Intel Xeon).", "r²SCAN+rVV10 single point on a slab in our DFT code, with a search for lower electronic states, 9 runs (64 to 136 atoms): 93 to 402 s each on 16 vCPUs (AMD EPYC, Intel Xeon).", "optB88-vdW single point on a slab in our DFT code, with a search for lower electronic states, 9 runs (64 to 136 atoms): 34 to 170 s each on 16 vCPUs (AMD EPYC, Intel Xeon).", "RPBE single point on a slab in our DFT code, with a search for lower electronic states, 9 runs (64 to 136 atoms): 39 to 135 s each on 16 vCPUs (AMD EPYC, Intel Xeon)."]}